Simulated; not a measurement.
{"material": "amorphous SiO₂/largely crystalline HfO₂ with an oxide layer of 50% Ba and 50% La", "family": "dipole layers between amorphous silica and largely crystalline hafnia", "design": {"dopant": "Ba", "codopant": "La", "share": 50}, "added_cations_1e14_per_cm2": {"Ba": 3.63, "La": 3.63}, "method": "Learned potentials made this structure. NEP89 quenched the two films, and PET-MAD relaxed them, and then, with every mass set to 25 u, melted the middle of the stack at 5000 K, held it at 3200 K for 4.5 ps, cooled it to 1400 K in 9 ps and then to 100 K, and relaxed it. r²SCAN at 500 eV (PAW, Γ point, dipole correction) then relaxed it for up to 12 steps, towards 0.12 eV/Å. Atoms tagged 0 stayed where the potentials put them, and those tagged 2 moved as one body. The undoped stacks' and crystalline oxides' values were calculated beforehand in the DFT code, with the same PAW files. A threshold shift is the vacuum step of a blank, which is the same stack with a layer of HfO₂, less this stack's.", "check_against_measurements": "This method missed its check: for six elements, differences between mean shifts were 0.32 V off, where 0.25 was allowed and predicting no change gives 0.44. That supports a large change's direction, and not its size. The other quantities are unchecked. No measured shift was compared for Ba.", "limits": "There is no silicon channel, gate metal or fixed charge, and the layer was put at the interface by hand. The potentials have no explicit long-range electrostatics. PET-MAD's energies favour large dipoles more than r²SCAN's do, so it probably exaggerates differences between layers. The slab's free faces can set its gap. The melt's height is fixed by an assumed volume for each oxide, which the added thickness mostly repeats.", "note": "This is one small glass. Its step scatters from glass to glass by 0.6 to 1.2 V, depending on the layer, so only the mean of many is a prediction. A state's shares are as the DFT code divides it among the atoms, and another division would give other shares.", "zero_of_the_shifts": "The blank only adds HfO₂ to HfO₂, which should shift nothing, yet its vacuum step lies 0.26 ± 0.05 V from that of the stack with no layer, for an unknown cause. So the zero of these shifts is unsure by about that much, and those from the blank were mostly more negative than the measured ones.", "threshold_shift_of_all_cells_V": {"mean": -1.017, "standard_error": 0.071, "cells": 128, "mean_from_the_stack_with_no_layer": -0.752}, "r2SCAN": {"vacuum_step_hafnia_less_silica_eV": 0.22, "slab_gap_eV": 3.708, "highest_filled_state_shares": {"Si": 0.0, "O": 0.95, "Hf": 0.02, "La": 0.02, "Ba": 0.01}, "lowest_empty_state_shares": {"Si": 0.2, "O": 0.69, "Hf": 0.0, "La": 0.01, "Ba": 0.09}, "threshold_shift_V": -1.82, "largest_force_left_eV_per_angstrom": 0.091, "dopants": {"Ba": {"effective_coordination_number": 5.51, "oxygen_bond_angstrom": 2.686, "share_of_its_oxygens_on_Si": 0.73, "share_of_its_oxygens_on_Hf": 0.36}, "La": {"effective_coordination_number": 5.36, "oxygen_bond_angstrom": 2.401, "share_of_its_oxygens_on_Si": 0.4, "share_of_its_oxygens_on_Hf": 0.7}}, "Si_O_Si_bridges": 41, "oxygens_on_one_Si": 14, "O_O_bonds": 0}, "structure_from_the_learned_potentials": {"cell_angstrom": [10.5, 10.5, 29.0], "elements": "Si Si Si Si O Si O O O O O O O O Si O Si O O O O Si Si O Si O Si Si O Si O Si O O Si O O Si Si O Si O O O Si O Si O O O O O O O O Si O O O Si O O O O O O Si O O O Si O O O O Hf Hf Hf O O Hf O Hf O Hf O O Hf O O Hf Hf O O Hf Hf O O Hf Hf O O O O Hf O O Hf O Hf O O Hf O O O O O O O Hf O O O O Hf Hf O O O O O Hf Hf O O O O O O O O Hf Hf O O La La Ba La Ba O Ba O O O O O Ba O La O", "tags": "101101010100101010011001100100000010100100011100110111110010110101011110122222222111122111122121111111221112212121212212111211212211122212122222111111111111111111", "positions_angstrom": [[7.03, 2.825, 10.692], [0.029, 0.477, 5.999], [4.469, 9.938, 14.645], [1.813, 0.439, 9.61], [0.359, 4.674, 5.36], [1.992, 8.582, 14.034], [9.82, 3.483, 7.382], [1.181, 8.935, 15.42], [0.684, 6.24, 7.57], [7.216, 1.241, 11.121], [0.181, 1.954, 5.348], [3.672, 9.9, 7.651], [10.425, 7.117, 10.251], [10.15, 7.222, 5.371], [4.631, 3.936, 9.253], [7.643, 7.976, 5.449], [10.416, 5.979, 9.019], [6.54, 6.491, 7.247], [8.519, 3.264, 5.079], [5.814, 10.352, 9.355], [0.698, 1.086, 16.308], [5.299, 6.483, 8.259], [2.772, 0.63, 7.05], [7.233, 3.838, 11.872], [7.127, 10.243, 10.383], [7.267, 3.893, 7.301], [9.726, 9.904, 8.52], [1.934, 4.635, 10.871], [4.418, 3.445, 7.75], [9.18, 8.419, 5.876], [9.658, 9.838, 5.2], [4.358, 3.107, 6.18], [4.987, 6.878, 5.168], [2.139, 1.494, 8.278], [0.658, 7.003, 11.779], [1.559, 10.446, 6.208], [7.946, 6.39, 16.86], [0.732, 6.16, 5.94], [6.57, 6.749, 5.659], [4.964, 7.93, 9.029], [3.713, 6.039, 5.831], [9.44, 8.628, 7.494], [3.912, 6.239, 7.435], [5.483, 2.836, 10.081], [4.458, 9.517, 9.026], [1.078, 8.333, 12.644], [8.556, 4.02, 8.256], [9.779, 0.637, 7.444], [10.178, 6.528, 15.449], [2.881, 7.27, 14.316], [2.232, 6.563, 5.438], [1.397, 1.233, 10.896], [5.504, 5.336, 9.377], [6.975, 9.055, 11.389], [8.208, 3.107, 9.551], [9.47, 6.81, 16.903], [7.074, 5.351, 5.008], [8.817, 5.601, 8.579], [10.133, 6.149, 12.736], [9.993, 3.36, 5.771], [0.638, 4.698, 9.802], [3.257, 10.1, 10.038], [3.708, 4.437, 5.483], [0.708, 9.813, 9.172], [3.584, 1.677, 6.091], [2.027, 6.181, 11.418], [7.146, 3.866, 5.677], [3.246, 4.203, 9.999], [9.608, 4.208, 14.462], [8.53, 10.142, 9.543], [9.347, 5.774, 14.17], [5.812, 2.971, 5.446], [0.702, 2.73, 20.161], [0.744, 6.638, 23.939], [7.748, 6.637, 23.932], [4.248, 0.019, 22.461], [5.997, 2.683, 23.562], [7.747, 0.02, 22.463], [5.997, 4.154, 22.169], [9.499, 6.682, 21.976], [9.496, 2.683, 23.568], [6.076, 0.32, 18.275], [4.195, 4.563, 18.5], [4.907, 0.999, 14.402], [0.821, 9.833, 17.233], [5.998, 6.681, 21.976], [9.498, 4.154, 22.178], [6.161, 1.523, 19.874], [4.27, 9.667, 16.252], [5.916, 8.315, 18.16], [7.762, 9.578, 18.316], [7.748, 5.268, 22.459], [7.743, 3.831, 23.989], [0.64, 5.432, 20.36], [0.747, 5.27, 22.464], [9.91, 2.668, 15.922], [5.813, 5.764, 18.237], [2.472, 0.311, 18.176], [0.87, 4.132, 18.696], [2.297, 1.411, 19.911], [2.544, 8.268, 17.976], [7.942, 8.047, 19.646], [2.494, 1.434, 21.979], [2.496, 9.407, 22.178], [9.541, 1.54, 19.792], [9.533, 0.161, 18.242], [4.217, 0.489, 20.201], [0.745, 0.021, 22.465], [5.999, 1.431, 21.979], [6.066, 6.962, 19.812], [2.493, 6.685, 21.981], [1.055, 3.964, 16.553], [4.247, 5.269, 22.46], [10.019, 5.795, 18.108], [4.249, 6.636, 23.934], [7.779, 0.184, 20.275], [9.496, 9.405, 22.173], [4.248, 3.828, 23.987], [0.714, 8.041, 20.031], [5.998, 9.403, 22.172], [4.205, 9.52, 18.385], [5.477, 3.039, 18.746], [9.846, 8.249, 17.523], [0.746, 1.388, 23.939], [7.745, 5.611, 20.275], [9.632, 6.908, 19.934], [2.497, 2.682, 23.565], [7.833, 2.67, 19.914], [7.746, 9.079, 23.989], [0.744, 9.08, 23.99], [4.273, 5.585, 20.326], [7.568, 9.381, 16.303], [2.462, 7.144, 19.856], [2.496, 7.933, 23.566], [4.248, 9.078, 23.988], [0.747, 3.831, 23.992], [0.727, 0.257, 20.362], [7.747, 1.388, 23.938], [2.723, 3.059, 18.725], [4.246, 1.386, 23.934], [2.497, 4.155, 22.176], [9.496, 1.434, 21.982], [5.997, 7.931, 23.562], [9.496, 7.932, 23.562], [7.925, 2.534, 16.345], [4.226, 8.192, 19.996], [7.628, 4.169, 18.139], [6.183, 7.497, 15.928], [3.099, 2.153, 16.223], [7.36, 0.746, 14.963], [6.588, 6.721, 11.948], [2.377, 5.662, 18.475], [3.632, 1.625, 12.024], [9.768, 2.957, 18.137], [9.359, 1.486, 14.34], [7.86, 6.369, 14.092], [5.618, 8.926, 14.14], [3.032, 9.857, 13.78], [9.927, 2.684, 12.158], [1.829, 3.632, 12.09], [2.153, 6.17, 16.167], [3.935, 4.717, 16.51]]}, "structure_after_r2SCAN": {"cell_angstrom": [10.5, 10.5, 29.0], "elements": "Si Si Si Si O Si O O O O O O O O Si O Si O O O O Si Si O Si O Si Si O Si O Si O O Si O O Si Si O Si O O O Si O Si O O O O O O O O Si O O O Si O O O O O O Si O O O Si O O O O Hf Hf Hf O O Hf O Hf O Hf O O Hf O O Hf Hf O O Hf Hf O O Hf Hf O O O O Hf O O Hf O Hf O O Hf O O O O O O O Hf O O O O Hf Hf O O O O O Hf Hf O O O O O O O O Hf Hf O O La La Ba La Ba O Ba O O O O O Ba O La O", "tags": "101101010100101010011001100100000010100100011100110111110010110101011110122222222111122111122121111111221112212121212212111211212211122212122222111111111111111111", "positions_angstrom": [[6.974, 2.91, 10.651], [0.029, 0.477, 5.999], [4.349, 9.464, 14.214], [1.836, 0.435, 9.608], [0.359, 4.674, 5.36], [1.737, 8.423, 13.825], [9.82, 3.483, 7.382], [0.9, 8.706, 15.164], [0.684, 6.24, 7.57], [7.214, 1.351, 11.113], [0.181, 1.954, 5.348], [3.672, 9.9, 7.651], [10.357, 7.165, 10.09], [10.15, 7.222, 5.371], [4.593, 3.941, 9.249], [7.643, 7.976, 5.449], [10.401, 5.962, 8.983], [6.54, 6.491, 7.247], [8.519, 3.264, 5.079], [5.828, 10.304, 9.455], [0.521, 0.693, 16.029], [5.299, 6.483, 8.259], [2.772, 0.63, 7.05], [7.099, 4.013, 11.738], [7.175, 10.332, 10.45], [7.267, 3.893, 7.301], [9.726, 9.904, 8.52], [1.905, 4.675, 10.849], [4.418, 3.445, 7.75], [9.18, 8.419, 5.876], [9.658, 9.838, 5.2], [4.358, 3.107, 6.18], [4.987, 6.878, 5.168], [2.139, 1.494, 8.278], [0.526, 6.969, 11.611], [1.559, 10.446, 6.208], [7.791, 5.93, 16.362], [0.732, 6.16, 5.94], [6.57, 6.749, 5.659], [4.98, 7.93, 9.028], [3.713, 6.039, 5.831], [9.44, 8.628, 7.494], [3.912, 6.239, 7.435], [5.438, 2.81, 10.029], [4.463, 9.52, 9.042], [0.767, 8.313, 12.461], [8.556, 4.02, 8.256], [9.779, 0.637, 7.444], [10.038, 6.254, 15.014], [2.584, 7.066, 13.937], [2.232, 6.563, 5.438], [1.472, 1.278, 10.869], [5.488, 5.326, 9.357], [7.167, 9.305, 11.634], [8.191, 3.103, 9.527], [9.299, 6.41, 16.458], [7.074, 5.351, 5.008], [8.817, 5.601, 8.579], [10.042, 5.927, 12.402], [9.993, 3.36, 5.771], [0.604, 4.677, 9.771], [3.259, 10.083, 10.033], [3.708, 4.437, 5.483], [0.701, 9.836, 9.18], [3.584, 1.677, 6.091], [1.962, 6.252, 11.248], [7.146, 3.866, 5.677], [3.212, 4.217, 9.976], [9.398, 3.939, 14.062], [8.516, 10.173, 9.522], [9.171, 5.507, 13.779], [5.812, 2.971, 5.446], [0.508, 2.331, 19.61], [0.562, 6.203, 23.356], [7.565, 6.203, 23.349], [4.065, -0.416, 21.878], [5.814, 2.249, 22.979], [7.564, -0.414, 21.88], [5.814, 3.719, 21.586], [9.316, 6.248, 21.393], [9.313, 2.248, 22.985], [5.866, -0.117, 17.75], [4.005, 4.153, 17.87], [4.962, 0.465, 13.96], [0.632, 9.441, 17.011], [5.816, 6.247, 21.393], [9.315, 3.72, 21.595], [5.954, 1.113, 19.308], [4.185, 9.136, 15.8], [5.756, 7.887, 17.683], [7.546, 9.146, 17.815], [7.565, 4.834, 21.876], [7.56, 3.396, 23.406], [0.56, 5.046, 19.766], [0.565, 4.836, 21.881], [9.768, 2.182, 15.44], [5.597, 5.362, 17.6], [2.421, -0.024, 17.648], [0.699, 3.728, 18.143], [2.126, 1.043, 19.361], [2.262, 8.006, 17.632], [7.709, 7.649, 19.213], [2.311, 1.0, 21.396], [2.313, 8.972, 21.595], [9.327, 1.164, 19.237], [9.276, -0.236, 17.74], [4.04, 0.05, 19.677], [0.562, -0.414, 21.882], [5.816, 0.996, 21.396], [5.881, 6.496, 19.262], [2.31, 6.25, 21.398], [0.907, 3.434, 15.982], [4.064, 4.835, 21.877], [9.857, 5.344, 17.581], [4.066, 6.201, 23.351], [7.573, -0.21, 19.723], [9.313, 8.971, 21.59], [4.065, 3.394, 23.404], [0.497, 7.619, 19.57], [5.815, 8.968, 21.589], [4.032, 9.093, 17.948], [5.262, 2.61, 18.146], [9.562, 7.806, 17.218], [0.564, 0.954, 23.356], [7.554, 5.165, 19.67], [9.414, 6.522, 19.361], [2.314, 2.248, 22.982], [7.616, 2.266, 19.331], [7.563, 8.645, 23.406], [0.561, 8.646, 23.407], [4.076, 5.101, 19.724], [7.397, 8.911, 15.776], [2.226, 6.688, 19.275], [2.313, 7.499, 22.983], [4.065, 8.643, 23.405], [0.564, 3.396, 23.409], [0.571, -0.162, 19.695], [7.564, 0.954, 23.355], [2.54, 2.69, 18.197], [4.063, 0.952, 23.35], [2.314, 3.721, 21.592], [9.314, 0.999, 21.399], [5.815, 7.497, 22.979], [9.313, 7.498, 22.979], [7.792, 1.929, 15.736], [4.044, 7.701, 19.475], [7.412, 3.695, 17.512], [5.963, 7.028, 15.512], [2.968, 1.574, 15.761], [7.432, 0.119, 14.232], [6.482, 6.826, 11.713], [2.211, 5.293, 17.73], [3.671, 1.674, 12.027], [9.558, 2.591, 17.61], [9.447, 1.117, 13.76], [7.72, 6.174, 13.695], [5.29, 8.315, 13.577], [2.824, 9.656, 13.544], [9.932, 2.605, 11.845], [1.842, 3.737, 12.125], [1.989, 5.376, 15.319], [3.834, 4.141, 15.833]]}, "run_times": ["melt and quench of 2 cells with the learned potential PET-MAD, 64 runs (162 atoms): 1,986 to 5,332 s each on 4 vCPUs (AMD EPYC, Intel Xeon).", "r²SCAN relaxation, 128 runs (162 atoms): 138 to 1,000 s each on 16 vCPUs (AMD EPYC, Intel Xeon).", "HSE06 single point, 4 runs (162 atoms): 457 to 751 s each on 16 vCPUs (AMD EPYC)."]}